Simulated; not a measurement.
{"property": "core-level binding energies and their shifts (XPS)", "surface": "bare GaN(10-10)", "species": "AsH3 (arsine), adsorbed whole. Its As is bonded to 1 Ga of the surface.", "structure_from": "r²SCAN+rVV10 in our DFT code relaxed it, after a search with a learned potential. It's the lowest structure found in which the adsorbate stays whole, and its reactions, which may lead lower, weren't searched for. In that functional it lies at -0.88 eV from the clean slab and the free adsorbate.", "series": ["Core levels after adsorption of the hydrides of Ge, As, Se and Br on bare GaN(10-10), changing the element", "Core levels after adsorption of the hydrides of group 15 on bare GaN(10-10), changing the element", "Core levels after adsorption of AsH3 on the bare nonpolar faces of hexagonal semiconductors, changing the compound"], "slab": "The slab was cut from the bulk crystal, with 4 bilayers and a bare, relaxed back. The lowest 2 are held. Here its cell has 48 Ga, 48 N, As and 3 H in all, on 0.99 nm², which makes 1.01 of the added species per nm².", "definition": "A binding energy is the energy that takes one electron out of that atom's core shell, with the other electrons relaxed and the nuclei held, as in the main line of an X-ray photoelectron spectrum (XPS). It counts from the clean face's vacuum level, with the substrate's own lines held where they are on the clean face, as spectra are aligned in practice. A measured spectrum counts from the sample's Fermi level, and so lies several eV lower, so it's the distances between the lines here, the substrate's included, that compare with one. A shift is this line less the other, so that a positive one is a higher binding energy. Its initial-state part is the change in the depth of the shell's Kohn–Sham level without a hole, and its final-state part is the rest, which is negative where the hole is better screened. Satellites, multiplets and vibrations are left out.", "method": "Plane-wave PAW DFT in VASP 6.6.1, in r²SCAN, HSE06 and PBEsol, all on that one structure, with a cutoff of 450 eV, real-space projectors, Gaussian smearing of 0.05 eV, the Γ point, and the Coulomb kernel cut off across the vacuum. The PAW files are Ga_d, N_GW, As_GW and H. Each energy is the difference of two self-consistent total energies, with and without the hole (ΔSCF). The hole is spherical and has no spin, and the rest of the core is frozen. The runs have no spin. The electron leaves the slab. Our own classical correction turns the thin slab, with a hole in every cell, into a thick solid with one hole. It treats the hole as a charge in a layered dielectric (after Komsa and Pasquarello, Phys. Rev. Lett. 110, 095505, 2013), whose permittivity is the slab's own answer to a field in r²SCAN. With a hole the bands' fillings are held, with few or no empty bands, so VASP's warnings of too few bands and of their order are expected. The energy is minimised until a step gains under 3 meV, or for at most 16 steps (twice, if those still gain over 30), in PBEsol from the ground state's orbitals, and then in each other functional from the last one's. That aims at the state which grows out of the ground state, though where the hole pulls an empty level down, electrons can drift into it. Charges are Bader's, from critic2, and count the hole's own. They're only a rough guide to a shift, since a hole makes its atom's basin swell, and the border between two atoms of one element moves easily. So a species' gain of Bader electrons overstates what the hole draws from the slab, most of all where its atom is bonded to the surface. A bond here is a distance within about 0.4 Å of the sum of two covalent radii.", "scale": "The calculation gives only differences, so each functional is made to match one measured line of each element, which no shift depends on: As 3d5/2 at 41.7 eV from the Fermi level in arsenic (as given by the X-Ray Data Booklet), with HSE06 made to match r²SCAN on AsH3 gas instead; Ga 2p3/2 at 1116.4 eV from the Fermi level in gallium (as given by the X-Ray Data Booklet), with HSE06 made to match r²SCAN on GaMe3 gas instead; N 1s at 405.52 eV in NH3 gas (as given by Jana and Herbert, 2023). ", "known_errors": "Our lab check was on OH, water and small molecules on oxides, half of them on TiO₂. r²SCAN missed 14 measured shifts between two lines of one element in one sample by 0.30 eV on average, or 11% of their mean size (HSE06 by 0.31 eV and PBEsol by 0.29 eV), and by 1.1 at most, and had the right sign in 14 of the 14 of 0.2 eV or more. It missed 4 distances between lines of unlike elements by 0.34 eV on average, or 0.16% (HSE06 by 0.26 eV and PBEsol by 0.53 eV), and by 0.5 at most. That met our own marks. It had no case like this one, with such a species on this sort of substrate, so these values' errors may be larger. The scale of As and Ga is set in a metallic crystal, and carries over to other materials less well. On such scales r²SCAN's binding energies of gases were off from measurements by -0.1 to +0.1 eV for Sn, -1.2 to -0.3 eV for Ti, -1.1 to -0.3 eV for Cr, +0.3 to +0.4 eV for Fe and +0.2 to +0.9 eV for Co (at most 0.3%), and no other element was tested. A distance between such a line and another element's has that error too, and shifts between like compounds should be surer. On the molecules by which we chose the PAW files, r²SCAN's shifts differed on average from those of all-electron PySCF, whose whole core relaxes, by 0.07 eV for As (3%; 3 molecules; 0.03 eV in the final-state part alone), 0.04 eV for Ga (2%; 4 molecules; 0.29 eV in the final-state part alone) and 0.04 eV for N (1%; 8 molecules; 0.02 eV in the final-state part alone). In tests on a few insulators and semiconductors, a line moved by 0.03 eV on average and 0.16 at most with the holes twice as far apart, at the same coverage (21 holes, in PBEsol); by 0.03 eV on average and 0.10 at most with a thicker slab (9 holes, in PBEsol); by 0.01 eV on average and 0.08 at most with a finer k-mesh (15 holes, in PBEsol); by 0.03 eV on average and 0.13 at most with a cutoff of 600 eV and exact projectors (9 holes, in r²SCAN). Between our thin slabs of one compound, the distance of the substrate's own lines from each other varies by up to about 0.4 eV (0.7 in SrTiO₃). No shift of a surface species from a free molecule was checked against measurements, and such a one also has the error of the face's vacuum level. The lines are for this coverage, and include the field of the species in the other cells. In three PBEsol tests outside metals, a quarter of the coverage moved a line by 0.14 to 0.37 eV, or 14 to 27% of the species' change to the vacuum level. A line also depends on its structure: bonds 0.02 Å shorter moved one molecule's Hf 4f by 0.22 eV.", "substrate": {"about": "Its own lines are of a hole on one atom near the clean slab's middle, which is only 5 Å under its outermost atoms, moved by their initial-state shifts to the mean of that element's atoms there.", "binding_energy_eV": {"Ga 2p3/2": {"r²SCAN": 1121.56, "HSE06": 1121.52, "PBEsol": 1121.49}, "N 1s": {"r²SCAN": 401.79, "HSE06": 401.79, "PBEsol": 402.08}}, "electronic_permittivity_in_the_slab's_middle_in_r²SCAN": 6.0, "change_of_the_vacuum_level_from_the_clean_face's_in_r²SCAN_eV": -0.76}, "lines": [{"line": "As 3d5/2", "atom": "As1", "which_is": "As in AsH3, bonded to 3 H, and to Ga of the surface", "atoms_like_it_with_itself": 1, "bond_lengths_ang": {"H": [1.5, 1.5, 1.51], "surface Ga": [2.6]}, "height_over_the_clean_face's_outermost_heavy_atom_ang": 2.2, "binding_energy_eV": {"r²SCAN": 48.57, "HSE06": 48.6, "PBEsol": 48.42}, "shifts": [{"from": "free AsH3's As bonded to 3 H", "eV": {"r²SCAN": -0.38, "HSE06": -0.34, "PBEsol": -0.48}, "initial-state_part_in_r²SCAN_eV": 1.71, "final-state_part_in_r²SCAN_eV": -2.09}], "in_r²SCAN": {"bader_charge_without_and_with_the_hole_e": [0.71, 0.48], "species'_gain_of_bader_electrons_with_the_hole": 0.32, "correction_for_the_hole's_images_already_included_eV": 3.51}}, {"line": "Ga 2p3/2", "atom": "Ga2", "which_is": "surface Ga bonded to 3 N, and to As of the species", "atoms_like_it_with_itself": 1, "bond_lengths_ang": {"N": [1.84, 1.94, 1.94], "species As": [2.6]}, "height_over_the_clean_face's_outermost_heavy_atom_ang": -0.1, "binding_energy_eV": {"r²SCAN": 1121.98, "HSE06": 1121.97, "PBEsol": 1121.89}, "shifts": [{"from": "the substrate's own line", "eV": {"r²SCAN": 0.41, "HSE06": 0.46, "PBEsol": 0.39}, "initial-state_part_in_r²SCAN_eV": 0.43, "final-state_part_in_r²SCAN_eV": -0.02}], "in_r²SCAN": {"bader_charge_without_and_with_the_hole_e": [1.49, 1.75], "correction_for_the_hole's_images_already_included_eV": 3.13}}], "agreement_of_the_functionals": {"shifts_whose_sign_they_agree_on": 2, "shifts_whose_sign_they_disagree_on": 0, "their_mean_span": "0.10 eV, or 25% of the shifts' mean size"}, "clean_face's_top_atoms'_binding_energies_in_r²SCAN_eV": ["Ga bonded to 3 N, 0.3 Å deep: 1122.21", "Ga bonded to 4 N, 0.8 Å deep: 1121.22"], "structure": {"about": "In Å, with z along the outward normal. The atoms with lines are numbered, and the rest of the species and the slab's nearest atoms follow.", "cell_ang": [[10.845, 0.0, 0.0], [-4.937, 9.095, 0.0], [0.0, 0.0, 23.0]], "atoms": ["As1 0.00 0.00 0.00", "Ga2 -0.61 1.12 -2.27", "H -0.40 0.72 1.27", "H -0.57 -1.34 0.32", "H 1.44 -0.24 0.32", "N -1.49 2.73 -2.17", "N -1.64 -0.31 -3.08", "N 1.14 1.20 -3.08", "N 0.97 -1.80 -2.18", "Ga -3.16 2.52 -2.98", "Ga -0.40 4.02 -2.98", "Ga -1.96 0.29 -4.96", "Ga 0.81 1.79 -4.96", "Ga 2.15 2.68 -2.47", "Ga -3.43 -0.35 -2.47", "Ga -0.73 -2.02 -3.01", "Ga 2.08 -0.49 -3.01", "N 3.76 -0.29 -2.18", "N -1.81 -3.32 -2.18"]}, "run_times": ["the ground state of a slab in VASP, in PBEsol and then r²SCAN and then HSE06, with its answer to a field (100 atoms): 1,841 s on 16 vCPUs (AMD EPYC).", "a core hole of a slab in VASP, in PBEsol and then r²SCAN and then HSE06, 2 runs (100 atoms): 973 to 1,046 s each on 16 vCPUs (AMD EPYC)."]}